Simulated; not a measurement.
{"formula": "RbGa3P6O20", "space_group": "C222_1", "property": "spin–orbit splittings at the band edges", "method": {"name": "r²SCAN with spin–orbit coupling", "program": "dft", "known_error": "In our tests on 11 semiconductors with no atom heavier than tellurium, r²SCAN's split-off energies were typically 5% under the measured ones (in Carrier and Wei, arXiv:cond-mat/0403409), while its gaps are usually too narrow, and its spin splittings have had only one test against measurement (Sakano et al., arXiv:1205.3005)."}, "notes": ["The bands, and so the gap, were made self-consistent with spin–orbit coupling, with no atom moved.", "Coordinates of k are in the reciprocal axes of the conventional cell.", "The remaining notes are on the crystal's structure and ground state.", "The gap in r²SCAN is typically 20 to 30% too narrow, by our tests."], "structure": {"cell": {"a": 10.017, "b": 13.104, "c": 12.081}, "sites": [["Rb", "4a", 0.0282, 0, 0], ["Ga", "4a", 0.6363, 0, 0], ["Ga", "4b", 0, 0.2554, 0.25], ["Ga", "4b", 0, 0.7948, 0.25], ["P", "8c", 0.055, 0.2949, 0.512], ["P", "8c", 0.2305, 0.3632, 0.6832], ["P", "8c", 0.2385, 0.4358, 0.2234], ["O", "8c", 0.0152, 0.2085, 0.5882], ["O", "8c", 0.0351, 0.3878, 0.9776], ["O", "8c", 0.0802, 0.2585, 0.3965], ["O", "8c", 0.1215, 0.1451, 0.1993], ["O", "8c", 0.1296, 0.3592, 0.2081], ["O", "8c", 0.1299, 0.0984, 0.7688], ["O", "8c", 0.1417, 0.3066, 0.7604], ["O", "8c", 0.1888, 0.4809, 0.6866], ["O", "8c", 0.1993, 0.3356, 0.5574], ["O", "8c", 0.2427, 0.0054, 0.6137]], "relaxed_in": "r²SCAN", "starting_structure": "a measured one from the Crystallography Open Database"}, "values": {"r²SCAN_gap_without_the_coupling_eV": 5.62, "r²SCAN_gap_with_the_coupling_eV": 5.62, "valence_top_at": "near k = (0, 1, 0.17)", "conduction_bottom_at": "Γ", "valence_spin_splitting_meV": 3, "valence_spin_splitting_coefficient_α_eV_Å": "under 0.05", "conduction_spin_splitting_meV": 0, "conduction_spin_splitting_coefficient_α_eV_Å": "under 0.05"}, "ground_state": {"method": "r²SCAN", "program": "dft", "energy_above_hull_meV_per_atom": 0, "magnetic_order": "none"}, "notes_on_the_results": {"notes": ["Without the coupling, neither edge is a threefold level that lies clear of the other bands, so no split-off energy is given.", "Spins at the valence edge: the band's two branches lie 2.5 meV apart. The edge lies 0.087 Å⁻¹ from the zone-boundary point k = (0, 1, 0), where time reversal makes them meet, and under 1 meV higher than the band there. Near that point they have no splitting that is linear in k, or one with a coefficient under 0.05 eV Å. The fit gives about 0.016, which is too small to be resolved here.", "Spins at the conduction edge: the band's two branches lie within 1 meV of each other. Near Γ they have no splitting that is linear in k, or one with a coefficient under 0.05 eV Å."]}, "run_times": {"this_property": ["r²SCAN+SOC single point with band energies (60 atoms, 16 k-points, with a search for the band edges over many further k-points): 6.7 min on 16 vCPUs (AMD EPYC)."]}}